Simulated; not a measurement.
{"formula": "BaTe", "space_group": "Fm-3m", "property": "relaxed structure and ground state", "method": {"name": "LAK", "program": "VASP 6.6.1", "in_general": "The crystal is relaxed with density functional theory in VASP, a plane-wave PAW code, using LAK, a meta-GGA functional, with spin. DFT starts from a learned potential's guess (PET-MAD or PET-OMat) where that lies near the starting structure, and from the starting structure too where the guess goes far. A few collinear magnetic orders are tried wherever a moment survives, and the relaxation keeps the starting symmetry unless such an order lowers it. All this is at 0 K, for perfectly ordered crystals, without zero-point energy, spin–orbit coupling, a Hubbard U or long-range dispersion forces. VASP gives the energies, forces and stresses, and our own optimiser moves the atoms and the cell, with the stress corrected for the finite cutoff.", "caveats": ["Spin–orbit coupling, which is left out, may narrow this gap. In our tests on 257 tellurides, pooled over methods from PBE and r²SCAN to hybrids and G₀W₀, it took 0.2 eV off the gap in the median, and up to 0.6."]}, "structure": {"cell": {"a": 7.154}, "sites": [["Ba", "4a", 0, 0, 0], ["Te", "4b", 0.5, 0.5, 0.5]], "relaxed_in": "LAK", "starting_structure": "a measured one from the Crystallography Open Database", "before_relaxation": {"space_group": "Fm-3m", "cell": {"a": 6.986}, "sites": [["Ba", "4a", 0, 0, 0], ["Te", "4b", 0.5, 0.5, 0.5]]}}, "values": {"volume_Å3_per_atom": 45.76, "density_g_per_cm3": 4.81, "formation_energy_eV_per_atom": -2.003, "band_gap_eV": 2.11, "least_direct_gap_eV": 2.46, "magnetic_order": "none"}, "measured": ["Measured at an unlisted temperature: a = 6.986 Å (Wyckoff, Crystal Structures, volume 1, 1963; COD 9008602). The relaxed volume is 7.4% larger."], "notes_on_the_results": {"notes": ["Relaxed BaTe: space group Fm-3m, 2 atoms in the primitive cell, 45.76 Å³ per atom, 4.81 g/cm³", "Neighbours: Ba has 6 Te at 3.58 Å [BaTe₆ octahedron]. Te has 6 Ba at 3.58 Å.", "Formation energy: −2.003 eV per atom, from bcc Ba (space group Im-3m) and trigonal Te (space group P3_121).", "Magnetism: no moments survive from a start with parallel spins.", "Band gap (LAK): 2.11 eV, indirect, from Γ to X. The least direct gap is 2.46 eV, at X. Spin–orbit coupling, which is left out, may narrow this gap. In our tests on 257 tellurides, pooled over methods from PBE and r²SCAN to hybrids and G₀W₀, it took 0.2 eV off the gap in the median, and up to 0.6."]}, "run_times": {"this_calculation": ["VASP, LAK single point (2 atoms, 4×4×4 k-mesh, spin-polarised, light settings): 27 s on 4 vCPUs (Intel Xeon).", "The learned potential PET-OMat, finite-difference Hessian to precondition DFT's relaxation, 2 runs (2 atoms): 6 to 8 s each on 4 vCPUs (AMD EPYC).", "VASP, LAK relaxation, 2 runs (2 atoms): 67 s (4×4×4 k-mesh, 4 steps) and 74 s (6×6×6 k-mesh, 3 steps) on 4 vCPUs (Intel Xeon).", "VASP, LAK single point with band energies (2 atoms, 5×5×5 k-mesh, bands at 34 k-points): 63 s on 4 vCPUs (Intel Xeon).", "Together these used 16 vCPU-minutes."]}}